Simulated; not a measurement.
{"formula": "C11H12N2O4S", "space_group": "P-1", "property": "effective masses", "method": {"name": "r²SCAN+rVV10 without spin–orbit coupling or phonons, as the bare bands' conductivity masses, averaged over each edge's carriers at 300 K", "program": "The DFT code and BoltzTraP2 26.3.1"}, "notes": ["A carrier's mass is the harmonic mean over directions.", "The distance to the next band is the least at one k-point, among the states within 0.1 eV of the edge.", "A density-of-states mass gives the effective density of states at 300 K, and can lie under the conductivity mass where a band isn't parabolic.", "Coordinates of k are in the reciprocal axes of the conventional cell.", "The remaining notes are on the crystal's structure and ground state.", "In a crystal of molecules, the gap in r²SCAN+rVV10 was typically 35 to 45% narrower than by G₀W₀ in our tests."], "caution": "Some of these results are doubtful; see the notes after them.", "structure": {"cell": {"a": 8.132, "b": 8.766, "c": 8.872, "alpha": 95.07, "beta": 105.9, "gamma": 113.71}, "sites": [["C", "2i", 0.044, 0.4329, 0.2719], ["C", "2i", 0.075, 0.8243, 0.6273], ["C", "2i", 0.1198, 0.2379, 0.4987], ["C", "2i", 0.1284, 0.1063, 0.8907], ["C", "2i", 0.1716, 0.8401, 0.9202], ["C", "2i", 0.1916, 0.2803, 0.9418], ["C", "2i", 0.2346, 0.4888, 0.4052], ["C", "2i", 0.2315, 0.0236, 0.9681], ["C", "2i", 0.3585, 0.3751, 0.0727], ["C", "2i", 0.3921, 0.1209, 0.1045], ["C", "2i", 0.4591, 0.2951, 0.1558], ["H", "2i", -0.0055, 0.0325, 0.7932], ["H", "2i", 0.0428, 0.5151, 0.6876], ["H", "2i", 0.0672, 0.4781, 0.1654], ["H", "2i", 0.106, 0.1956, 0.6084], ["H", "2i", 0.1541, 0.9627, 0.6607], ["H", "2i", 0.1096, 0.3417, 0.8806], ["H", "2i", 0.1591, 0.7757, 0.5782], ["H", "2i", 0.2094, 0.1909, 0.456], ["H", "2i", 0.3049, 0.6277, 0.4464], ["H", "2i", 0.3277, 0.4497, 0.36], ["H", "2i", 0.4086, 0.5114, 0.1129], ["H", "2i", 0.4135, 0.6328, 0.74], ["O", "2i", 0.2113, 0.4197, 0.5414], ["O", "2i", 0.249, 0.8664, 0.3028], ["O", "2i", 0.4898, 0.7824, 0.2597], ["O", "2i", 0.4918, 0.0431, 0.1918], ["N", "2i", 0.0553, 0.754, 0.7692], ["N", "2i", 0.2261, 0.7536, 0.0219], ["S", "2i", 0.357, 0.8502, 0.2037]], "relaxed_in": "r²SCAN+rVV10", "starting_structure": "a measured one from the Crystallography Open Database"}, "values": {"electron_mass_mₑ": 2.4, "electron_masses_by_direction_mₑ": {"at 10° from [110]": 1.3, "at 15° from [1−10]": 2.1, "at 5° from the normal to the ab plane": 20}, "electron_density_of_states_mass_mₑ": 2.9, "effective_density_of_conduction_states_at_300_K_per_cm3": 1.2e+20, "conduction_bottom_at": "zone-boundary point k = (0.5, 0, −0.5)", "distance_to_the_next_conduction_band_eV": 0.45, "hole_mass_mₑ": 9.2, "hole_masses_by_direction_mₑ": {"at 10° from [10−1]": 6.7, "at 24° from [101]": 7.2, "at 15° from b": 26}, "hole_density_of_states_mass_mₑ": 7.1, "effective_density_of_valence_states_at_300_K_per_cm3": 4.7e+20, "valence_top_at": "zone-boundary point k = (0.5, −0.5, 0)", "distance_to_the_next_valence_band_eV": 0.19}, "ground_state": {"method": "r²SCAN+rVV10", "program": "dft", "energy_above_hull_meV_per_atom": 262, "magnetic_order": "none"}, "notes_on_the_results": {"notes": ["The remaining notes are on the crystal's structure and ground state.", "Its volume ends 7% smaller than in the measured structure from which it began. The calculation leaves out thermal and zero-point expansion."], "on_the_method": {"known_error": "We have no test on crystals of molecules or on bands as narrow as its holes', whose masses depend strongly on the functional, and whose real carriers often hop as small polarons."}}, "run_times": {"this_property": ["r²SCAN+rVV10 single point with band energies, 5 runs (60 atoms, 3×3×3 k-mesh): from 21 s (bands at 51 k-points) to 44 s (bands at 320 k-points) on 16 vCPUs (AMD EPYC), summing to 2.7 min.", "BoltzTraP2, band interpolation and Boltzmann transport (60 atoms, 5 bands, 458 irreducible k-points): 5 s on 4 vCPUs (Intel Xeon).", "Together these used 44 vCPU-minutes."]}}